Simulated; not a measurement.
{"formula": "LuCdSn", "space_group": "I4/mmm", "property": "relaxed structure and formation energy", "method": {"name": "r²SCAN", "program": "dft", "known_error": "On alloys and other crystals with few anions or none in our tests, it missed measured formation enthalpies by 0.05 eV per atom and volumes by 1.5% on average. Its competing phases and elements may have used any of our builds. Put on one zero, their energies agreed within 0.13 meV per atom in nine of ten, but about one magnetic run in fifty ended in another state."}, "notes": ["A learned potential took the relaxation's first steps, and DFT finished it. No distortion of lower symmetry was looked for, except any that an order of spins or orbitals brings, so the crystal may be unstable against one.", "The values with spin–orbit coupling rest on a further run, with no atom moved. All the others leave it out.", "The hull is built from a list of measured and predicted phases of these elements, in the same method. Most of those were relaxed by a learned potential and then loosely by DFT, which in a few left the potential's cell as it was.", "The states at the Fermi level are averaged over about 0.1 eV.", "The formation energy is relative to hcp Lu (ferromagnetic in r²SCAN, unlike the real metal; the moments lower that metal by about 25 meV per Lu atom), hcp Cd and grey Sn.", "r²SCAN puts grey tin, the reference for Sn, about 0.1 eV per atom too far below white tin, the metal (against the real difference in Mehl et al., arXiv:2010.07168). So a metal's formation energy can be about 0.1 eV too high for each Sn atom, as our fit to measured intermetallics also finds, with a wide scatter. That changes its energy above the hull only where elemental Sn is a competing phase."], "structure": {"cell": {"a": 4.312, "c": 15.634}, "sites": [["Lu", "4e", 0, 0, 0.1631], ["Cd", "4c", 0, 0.5, 0], ["Sn", "4e", 0, 0, 0.3564]], "relaxed_in": "r²SCAN", "before_relaxation": {"source": "a calculated one, made by putting other elements into a structure from the Materials Project or the Crystallography Open Database and relaxing it with the learned potential PET-OMat", "space_group": "I4/mmm", "cell": {"a": 4.347, "c": 15.755}, "sites": [["Lu", "4e", 0, 0, 0.1639], ["Cd", "4c", 0, 0.5, 0], ["Sn", "4e", 0, 0, 0.3561]]}}, "values": {"formation_energy_eV_per_atom": -0.471, "energy_above_hull_meV_per_atom": 1, "cohesive_energy_eV_per_atom": 3.36, "band_gap_eV": 0.0, "states_at_fermi_level_per_eV_per_atom": 0.26, "unenhanced_sommerfeld_coefficient_mJ_per_K2_per_mol_of_atoms": 0.6, "density_g_per_cm3": 9.28, "volume_Å3_per_atom": 24.22, "magnetic_order": "none", "formation_energy_with_spin_orbit_eV_per_atom": -0.471, "band_gap_with_spin_orbit_eV": 0.0, "states_at_fermi_level_with_spin_orbit_per_eV_per_atom": 0.26, "dimensions_of_bonding": 3, "is_polar": false, "nearest_neighbours_Å": {"Lu–Sn": 3.02, "Cd–Cd": 3.05}, "neighbours": {"Lu": "5 Sn (1 at 3.02 and 4 at 3.06 Å) and 4 Cd at 3.34 Å", "Cd": "4 Cd at 3.05 Å, 4 Sn at 3.11 Å and 4 Lu at 3.34 Å [cuboctahedron]", "Sn": "5 Lu (1 at 3.02 and 4 at 3.06 Å) and 4 Cd at 3.11 Å"}, "lowest_mixture_of_other_formulas": [{"formula": "LuCd2Sn", "space_group": "P4/mmm", "share_of_atoms": 0.667, "formation_energy_eV_per_atom": -0.368, "structure_is_from": "Alexandria"}, {"formula": "Lu11Sn10", "space_group": "I4/mmm", "share_of_atoms": 0.292, "formation_energy_eV_per_atom": -0.705, "structure_is_by_analogy": true}, {"formula": "LuSn2", "space_group": "Cmcm", "share_of_atoms": 0.042, "formation_energy_eV_per_atom": -0.507, "structure_is_from": "the Materials Project"}], "energy_above_that_mixture_meV_per_atom": 1}, "notes_on_the_results": {"notes": ["Another structure of this formula, one built by analogy with a form of LuZnSn, in space group P6_3/mmc, lies 66 meV per atom above the crystal.", "No lower state came from starting with parallel spins.", "Its electrons could fill whole bands, but these overlap the next by at least 1.85 eV."]}, "run_times": {"relaxation_and_ground_state": ["The learned potential PET-MAD, first guess at the structure, which DFT may not use (6 atoms): 11 s on 4 vCPUs (Intel Xeon).", "r²SCAN single point, 5 runs (6 atoms): from 9 s (64 k-points, spin-polarised) to 21 s (243 k-points, spin-polarised, light settings) on 4 vCPUs (Intel Xeon), summing to 76 s.", "r²SCAN relaxation (6 atoms, 288 k-points, 5 steps): 17 s on 4 vCPUs (Intel Xeon).", "r²SCAN single point with band energies (6 atoms, 400 k-points, bands at 172 k-points): 22 s on 4 vCPUs (Intel Xeon).", "r²SCAN single point with density of states (6 atoms, 147 k-points, 1,176-point k-mesh for the density of states): 16 s on 4 vCPUs (Intel Xeon).", "r²SCAN+SOC single point with density of states (6 atoms, 147 k-points, 1,176-point k-mesh for the density of states): 20 s on 16 vCPUs (Intel Xeon).", "Together these used 15 vCPU-minutes."]}}